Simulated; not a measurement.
{"formula": "Y", "space_group": "P6_3/mmc", "property": "surface energy and work function", "of": {"face": "(1 0 -1 1)", "termination": "Y, with Y at 0.46 Å beneath it as cut"}, "method": {"name": "r²SCAN on a slab", "program": "dft", "known_error": "In our r²SCAN tests on four faces of Fe and Ni, work functions were 0.25 to 1.0 eV too low, and Fe's mean surface energy matched measurement; other magnets' are untested."}, "notes": ["The slab was started in the crystal's magnetic order, and no other was tried at the face.", "The surface stress is rough: in our test on one face of a metal, it went from 0.8 to 1.9 N/m with the mesh and the thickness.", "The moments are sizes, for each element's outermost atoms, however deep those lie. Each is within a sphere whose radius is about 0.4 of its atom's shortest bond, so a change in that bond at the face changes the value by that alone.", "The cut breaks 28.8 Y–Y (3.61 to 3.64 Å) bonds per nm², for the two new faces together.", "The slab is bare and stoichiometric. A learned potential (PET-OMat) chose its cut and starting positions, from which r²SCAN relaxed it. A reconstruction may have been missed, and no other thickness was tried.", "The remaining notes are on the crystal's structure and ground state.", "r²SCAN can give a metal moments that are too large, or that the real one lacks, and can choose the wrong order."], "caution": "Some of these results are doubtful; see the notes after them.", "structure": {"cell": {"a": 3.641, "c": 5.879}, "sites": [["Y", "2c", "1/3", "2/3", 0.25]], "relaxed_in": "r²SCAN", "starting_structure": "a measured one from the Crystallography Open Database", "slab": {"atoms": 12, "thickness_A": 16.7, "surface_cell": {"a": 3.64, "b": 6.92, "gamma": 74.7}}}, "values": {"surface_energy_J_per_m2": 1.03, "work_function_eV": 3.14, "tensile_surface_stress_averaged_over_directions_N_per_m": 0.5, "outer_atoms_move_out_from_slab_middle_A": {"Y": -0.09}, "moment_within_spheres_of_topmost_atoms_μB": {"Y": 0.52}, "their_moment_within_spheres_in_the_crystal_μB": {"Y": 0.41}}, "measured": ["The measured work function is 3.1 ± 0.15 eV, at room temperature, by photoelectric yield, on a polycrystalline film (Eastman, Physical Review B, 1970).", "A measured value depends on the face, and on how clean and flat the surface was.", "Measured on Y (P63/mmc): work function 3.1 eV (photoelectric measurement).", "Measured on Y (hcp, P63/mmc): work function 3.1 eV (polycrystal).", "Measured on Y (P63/mmc): work function 3.23 eV."], "ground_state": {"method": "r²SCAN", "program": "dft", "energy_above_hull_meV_per_atom": 0, "magnetic_order": "ferromagnetic"}, "notes_on_the_results": {"notes": ["The final run lies 0.03 J/m² above the end of the relaxation, so it may be in another state of its spins or orbitals, in which the atoms weren't relaxed.", "The final run leaves forces of up to 0.09 eV/Å, so the moves are rough.", "The remaining notes are on the crystal's structure and ground state.", "Learned potentials relaxed some other structures of this formula and put them higher, and DFT didn't calculate them, so one may still be lower."]}, "run_times": {"this_property": ["The learned potential PET-OMat, first guess at the structure, which DFT may not use (2 atoms): 9 s on 4 vCPUs (AMD EPYC).", "The learned potential PET-OMat, screening and relaxations of candidate slabs, 3 runs (at most 96 atoms): from 18 s (1 face) to 31 s (12 faces) on 16 vCPUs, summing to 75 s.", "r²SCAN relaxation in a fixed cell, 3 runs (spin-polarised, cell with vacuum): from 11 s (6 atoms, 100 k-points, 3 steps) to 82 s (12 atoms, 60 k-points, 4 steps) on 16 vCPUs (AMD EPYC), summing to 2.2 min.", "r²SCAN single point, 4 runs (spin-polarised): from 13 s (2 atoms, 2,700 k-points) to 58 s (2 atoms, 2,880 k-points) on 4 vCPUs (AMD EPYC), summing to 2.6 min.", "r²SCAN single point, 2 runs (spin-polarised, cell with vacuum): 47 s (10 atoms, 150 k-points) and 1.9 min (12 atoms, 120 k-points) on 16 vCPUs (AMD EPYC).", "Together these used 1.8 vCPU-hours.", "These runs were for 3 cuts of its faces together."]}}